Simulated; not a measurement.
{"material": "amorphous SiO₂/largely crystalline HfO₂ with an oxide layer of 50% Al and 50% Ce, at 10.9×10¹⁴ cations/cm²", "family": "thinner and thicker dipole layers between amorphous silica and largely crystalline hafnia", "design": {"dopant": "Al", "codopant": "Ce", "share": 50, "cations": 12}, "added_cations_1e14_per_cm2": {"Al": 5.44, "Ce": 5.44}, "method": "Learned potentials made this structure. NEP89 quenched the two films, and PET-MAD relaxed them, and then, with every mass set to 25 u, melted the middle of the stack at 5000 K, held it at 3200 K for 4.5 ps, cooled it to 1400 K in 9 ps and then to 100 K, and relaxed it. r²SCAN at 500 eV (PAW, Γ point, dipole correction) then relaxed it for up to 12 steps, towards 0.12 eV/Å. Atoms tagged 0 stayed where the potentials put them, and those tagged 2 moved as one body. The undoped stacks' and crystalline oxides' values were calculated beforehand in the DFT code, with the same PAW files. A threshold shift is the vacuum step of a blank, which is the same stack with a layer of HfO₂, less this stack's. The blank's layer has as many cations as this one. What HSE06 adds to the blank is taken from a blank with eight. No cell was tested for whether bonds still join the silica to the hafnia.", "check_against_measurements": "At this dose the method failed its check. With La, Al and Y, mean shifts from the blank were 0.37 V off, where predicting no shift gives 0.29, though the three came out in the measured order. From the stack with no layer, which wasn't the check's zero, they were 0.20 V off. The measured values were interpolated or scaled from other doses, and the other elements and quantities are unchecked at this one. Measured with Al alone, in other stacks: +40 mV for each 10¹⁴/cm² (Suarez-Segovia et al., IEEE Electron Device Letters), and +0.12 V for 0.56 nm of its oxide (Zheng et al., IEEE Transactions on Electron Devices, 2022). No measured shift was compared for Ce.", "limits": "There is no silicon channel, gate metal or fixed charge, and the layer was put at the interface by hand. The potentials have no explicit long-range electrostatics. PET-MAD's energies favour large dipoles more than r²SCAN's do, so it probably exaggerates differences between layers. The slab's free faces can set its gap. The melt's height is fixed by an assumed volume for each oxide, which the added thickness mostly repeats.", "note": "This is one small glass. Its step scatters from glass to glass by 0.6 to 1.2 V, depending on the layer, so only the mean of many is a prediction. A state's shares are as the DFT code divides it among the atoms, and another division would give other shares.", "zero_of_the_shifts": "The blank only adds HfO₂ to HfO₂, which should shift nothing, yet its vacuum step lies 0.41 ± 0.05 V from that of the stack with no layer, for an unknown cause. So the zero of these shifts is unsure by about that much, and those from the blank were mostly more negative than the measured ones.", "threshold_shift_of_all_cells_V": {"mean": -0.475, "standard_error": 0.065, "cells": 122, "mean_from_the_stack_with_no_layer": -0.058}, "r2SCAN": {"vacuum_step_hafnia_less_silica_eV": -1.092, "slab_gap_eV": 1.408, "highest_filled_state_shares": {"O": 0.94, "Si": 0.0, "Hf": 0.04, "Ce": 0.02, "Al": 0.01}, "lowest_empty_state_shares": {"O": 0.03, "Si": 0.0, "Hf": 0.0, "Ce": 0.97, "Al": 0.0}, "threshold_shift_V": 0.044, "largest_force_left_eV_per_angstrom": 0.289, "dopants": {"Al": {"effective_coordination_number": 4.19, "oxygen_bond_angstrom": 1.786, "share_of_its_oxygens_on_Si": 0.35, "share_of_its_oxygens_on_Hf": 0.61}, "Ce": {"effective_coordination_number": 5.2, "oxygen_bond_angstrom": 2.238, "share_of_its_oxygens_on_Si": 0.26, "share_of_its_oxygens_on_Hf": 0.56}}, "Si_O_Si_bridges": 41, "oxygens_on_one_Si": 14, "O_O_bonds": 0}, "structure_from_the_learned_potentials": {"cell_angstrom": [10.5, 10.5, 30.0], "elements": "O O Si O O Si O O O O Si Si O Si O O Si Si Si O Si O O O Si Si O O O O Si Si O O O O Si O O O O O Si O Si Si O Si O O O O Si O O O O O O O O Si O Si Si Si O O Si O O O O O Hf O O O O O O Hf Hf Hf Hf O Hf Hf O O O O O O O Hf O Hf O O O O O O Hf O Hf Hf O O Hf O Hf O O O O O Hf Hf Hf O O Hf O O O Hf O O O Hf Hf O O Hf O O O O Hf Hf O O O O O Ce O O O Ce O O Al O O Ce O Ce Al O O Al O Ce Ce O O O O O O O Al Al Al", "tags": "100111001101111001110010100101000110100000010100001100010110011111110101211221212111122111112222212112211222112221221111111122221112212212112222111111111111111111111111111111111", "positions_angstrom": [[8.844, 5.67, 12.528], [4.109, 6.675, 7.261], [1.584, 4.051, 7.784], [9.046, 10.032, 12.086], [6.711, 4.811, 11.142], [2.796, 3.634, 10.355], [2.352, 7.379, 5.508], [8.678, 5.124, 7.401], [2.966, 2.12, 9.827], [8.775, 3.503, 9.472], [1.629, 8.667, 6.228], [7.812, 4.442, 12.272], [4.974, 2.347, 11.925], [1.64, 8.849, 9.44], [9.49, 7.287, 19.279], [1.655, 8.47, 7.854], [7.398, 9.168, 8.317], [3.586, 7.553, 11.464], [9.379, 10.036, 10.533], [1.709, 7.999, 16.208], [3.836, 0.393, 6.086], [2.869, 3.189, 7.316], [2.912, 6.69, 12.684], [0.127, 3.354, 7.62], [3.387, 6.243, 14.183], [7.943, 5.652, 6.037], [7.91, 9.407, 5.217], [0.137, 9.138, 10.014], [6.96, 10.434, 7.397], [2.421, 7.728, 10.328], [5.672, 6.67, 7.681], [6.789, 10.482, 5.776], [5.194, 10.15, 5.536], [2.494, 10.188, 9.614], [4.864, 6.744, 10.811], [5.534, 3.272, 6.442], [5.148, 8.407, 15.841], [0.074, 8.82, 5.74], [6.182, 8.06, 8.376], [6.534, 6.389, 6.349], [7.602, 4.289, 5.165], [2.514, 9.981, 5.834], [3.943, 3.288, 6.087], [5.002, 0.461, 10.057], [9.007, 8.393, 5.943], [5.828, 1.195, 11.236], [3.984, 0.674, 7.691], [2.973, 6.073, 6.255], [8.116, 2.613, 7.068], [3.692, 1.853, 5.332], [2.22, 3.797, 11.852], [1.733, 4.353, 9.369], [9.042, 3.619, 7.916], [3.614, 4.779, 5.432], [7.008, 1.477, 5.132], [7.184, 4.045, 13.699], [8.846, 6.849, 5.39], [0.384, 5.764, 17.068], [8.895, 3.195, 11.927], [8.65, 8.45, 7.541], [5.913, 5.393, 8.649], [3.617, 0.765, 9.266], [9.708, 1.129, 10.187], [0.886, 6.692, 15.852], [8.689, 2.32, 10.548], [5.458, 5.335, 10.238], [4.305, 4.95, 14.075], [4.246, 4.308, 10.232], [7.038, 2.917, 5.902], [8.002, 9.589, 9.744], [1.665, 5.462, 7.006], [7.915, 0.95, 14.492], [0.462, 5.929, 24.862], [3.946, 4.221, 19.222], [2.585, 4.222, 20.751], [8.103, 7.67, 22.853], [5.382, 0.675, 23.048], [9.121, 4.37, 19.106], [8.147, 2.418, 24.808], [4.018, 9.464, 21.202], [0.457, 2.429, 24.867], [4.398, 1.077, 16.058], [2.624, 7.839, 20.713], [9.318, 4.371, 16.954], [5.274, 5.846, 19.692], [0.455, 9.432, 24.868], [6.855, 4.17, 24.435], [5.251, 9.378, 19.516], [6.712, 2.285, 20.727], [1.2, 2.79, 14.015], [1.424, 9.49, 21.007], [6.728, 5.909, 21.078], [8.103, 4.168, 22.85], [8.147, 9.415, 24.813], [5.382, 4.175, 23.045], [1.605, 7.68, 24.439], [0.132, 0.677, 23.051], [5.198, 2.5, 19.338], [2.852, 7.686, 22.852], [3.994, 2.471, 21.138], [5.503, 2.19, 14.76], [8.102, 0.667, 22.855], [5.382, 7.678, 23.047], [6.437, 4.221, 19.168], [0.084, 2.492, 19.554], [0.13, 7.68, 23.052], [4.267, 2.425, 23.334], [6.853, 7.67, 24.438], [8.194, 6.043, 16.772], [9.15, 0.9, 19.14], [1.603, 0.68, 24.442], [8.152, 5.914, 24.808], [9.518, 2.424, 23.336], [9.726, 4.45, 14.912], [5.706, 2.423, 24.862], [2.898, 9.431, 24.812], [1.25, 0.843, 19.114], [9.232, 2.493, 21.159], [7.996, 7.575, 20.748], [7.816, 0.549, 20.679], [2.607, 0.698, 20.729], [1.98, 8.596, 18.767], [6.715, 0.212, 18.945], [7.838, 4.118, 20.704], [2.853, 4.178, 22.849], [2.903, 5.93, 24.803], [2.9, 2.433, 24.811], [9.52, 5.924, 23.336], [1.011, 4.297, 19.498], [3.478, 0.776, 13.826], [3.956, 5.857, 21.247], [9.516, 9.427, 23.339], [6.852, 0.67, 24.439], [4.461, 8.976, 17.225], [5.709, 5.923, 24.859], [4.27, 5.926, 23.33], [9.265, 5.792, 21.239], [0.132, 4.174, 23.051], [6.683, 9.256, 20.963], [2.597, 0.13, 16.566], [1.608, 4.177, 24.437], [4.266, 9.427, 23.338], [5.705, 9.423, 24.866], [2.853, 0.684, 22.856], [7.611, 8.499, 13.819], [1.506, 2.425, 21.04], [6.708, 7.449, 19.015], [0.006, 9.447, 19.135], [10.181, 7.104, 14.816], [3.112, 2.584, 15.867], [7.203, 1.734, 10.62], [0.397, 4.501, 13.24], [10.112, 0.299, 16.486], [6.546, 7.762, 16.213], [7.736, 7.534, 17.577], [5.499, 1.866, 17.447], [4.213, 7.571, 19.412], [8.143, 0.643, 17.034], [7.987, 2.885, 16.32], [3.699, 2.926, 13.57], [10.411, 5.74, 19.788], [9.19, 9.396, 21.069], [4.093, 0.606, 19.311], [2.647, 9.005, 17.209], [6.172, 0.098, 12.443], [8.148, 6.692, 14.508], [1.133, 1.666, 15.95], [5.241, 9.774, 14.945], [0.067, 2.815, 17.467], [4.068, 8.901, 12.16], [1.936, 5.809, 14.86], [1.41, 6.3, 20.655], [8.572, 9.076, 17.571], [4.176, 7.405, 15.011], [7.208, 2.592, 14.731], [7.792, 10.166, 13.279], [4.619, 10.072, 13.273]]}, "structure_after_r2SCAN": {"cell_angstrom": [10.5, 10.5, 30.0], "elements": "O O Si O O Si O O O O Si Si O Si O O Si Si Si O Si O O O Si Si O O O O Si Si O O O O Si O O O O O Si O Si Si O Si O O O O Si O O O O O O O O Si O Si Si Si O O Si O O O O O Hf O O O O O O Hf Hf Hf Hf O Hf Hf O O O O O O O Hf O Hf O O O O O O Hf O Hf Hf O O Hf O Hf O O O O O Hf Hf Hf O O Hf O O O Hf O O O Hf Hf O O Hf O O O O Hf Hf O O O O O Ce O O O Ce O O Al O O Ce O Ce Al O O Al O Ce Ce O O O O O O O Al Al Al", "tags": "100111001101111001110010100101000110100000010100001100010110011111110101211221212111122111112222212112211222112221221111111122221112212212112222111111111111111111111111111111111", "positions_angstrom": [[8.721, 5.409, 12.657], [4.109, 6.675, 7.261], [1.584, 4.051, 7.784], [9.088, 9.949, 12.077], [6.666, 4.624, 11.163], [2.802, 3.515, 10.334], [2.352, 7.379, 5.508], [8.678, 5.124, 7.401], [2.896, 1.983, 9.837], [8.75, 3.43, 9.465], [1.629, 8.667, 6.228], [7.704, 4.189, 12.328], [4.956, 2.093, 11.938], [1.641, 8.742, 9.452], [9.136, 6.58, 19.092], [1.655, 8.47, 7.854], [7.398, 9.168, 8.317], [3.513, 7.342, 11.45], [9.397, 9.956, 10.514], [1.681, 7.383, 16.098], [3.836, 0.393, 6.086], [2.869, 3.189, 7.316], [2.86, 6.494, 12.694], [0.127, 3.354, 7.62], [3.488, 5.846, 14.044], [7.943, 5.652, 6.037], [7.91, 9.407, 5.217], [0.139, 9.042, 10.014], [6.96, 10.434, 7.397], [2.349, 7.557, 10.32], [5.672, 6.67, 7.681], [6.789, 10.482, 5.776], [5.194, 10.15, 5.536], [2.539, 10.042, 9.652], [4.79, 6.534, 10.816], [5.534, 3.272, 6.442], [5.174, 7.991, 15.808], [0.074, 8.82, 5.74], [6.182, 8.06, 8.376], [6.534, 6.389, 6.349], [7.602, 4.289, 5.165], [2.514, 9.981, 5.834], [3.943, 3.288, 6.087], [5.006, 0.313, 10.003], [9.007, 8.393, 5.943], [5.824, 0.988, 11.208], [3.984, 0.674, 7.691], [2.973, 6.073, 6.255], [8.116, 2.613, 7.068], [3.692, 1.853, 5.332], [2.244, 3.708, 11.834], [1.757, 4.301, 9.374], [9.042, 3.619, 7.916], [3.614, 4.779, 5.432], [7.008, 1.477, 5.132], [7.14, 3.687, 13.738], [8.846, 6.849, 5.39], [0.441, 5.08, 16.954], [8.852, 3.017, 11.906], [8.65, 8.45, 7.541], [5.913, 5.393, 8.649], [3.604, 0.659, 9.263], [9.706, 1.042, 10.141], [1.02, 5.983, 15.759], [8.65, 2.203, 10.492], [5.443, 5.175, 10.215], [4.461, 4.644, 13.711], [4.293, 4.079, 10.132], [7.038, 2.917, 5.902], [7.999, 9.534, 9.758], [1.665, 5.462, 7.006], [7.753, 0.683, 14.461], [0.242, 5.265, 24.782], [3.75, 3.57, 19.125], [2.43, 3.503, 20.681], [7.882, 7.006, 22.773], [5.162, 0.011, 22.968], [8.93, 3.762, 19.006], [7.926, 1.754, 24.727], [3.835, 8.811, 21.103], [0.236, 1.765, 24.787], [4.185, 0.639, 15.964], [2.486, 7.183, 20.615], [9.27, 3.772, 16.891], [5.075, 5.198, 19.595], [0.235, 8.768, 24.788], [6.634, 3.506, 24.354], [5.089, 8.726, 19.385], [6.534, 1.587, 20.583], [1.259, 2.285, 13.701], [1.239, 8.827, 20.958], [6.49, 5.263, 21.008], [7.882, 3.504, 22.769], [7.926, 8.751, 24.733], [5.161, 3.511, 22.964], [1.384, 7.016, 24.359], [-0.088, 0.013, 22.971], [5.008, 1.881, 19.25], [2.632, 7.022, 22.772], [3.8, 1.844, 21.053], [5.338, 1.914, 14.833], [7.882, 0.003, 22.775], [5.161, 7.014, 22.966], [6.258, 3.584, 19.102], [-0.078, 1.812, 19.5], [-0.091, 7.016, 22.972], [4.046, 1.761, 23.254], [6.632, 7.006, 24.357], [8.256, 5.583, 16.593], [9.005, 0.242, 19.056], [1.382, 0.016, 24.362], [7.931, 5.25, 24.728], [9.297, 1.76, 23.256], [9.864, 3.459, 14.936], [5.485, 1.759, 24.782], [2.678, 8.767, 24.732], [1.088, 0.174, 19.07], [9.033, 1.853, 21.07], [7.739, 6.924, 20.69], [7.637, -0.137, 20.568], [2.444, 0.014, 20.643], [1.916, 8.093, 18.664], [6.643, -0.576, 18.779], [7.647, 3.461, 20.619], [2.633, 3.514, 22.768], [2.683, 5.266, 24.723], [2.68, 1.769, 24.73], [9.299, 5.26, 23.255], [0.803, 3.662, 19.528], [3.478, 0.422, 13.828], [3.698, 5.221, 21.138], [9.295, 8.763, 23.259], [6.631, 0.006, 24.359], [4.354, 8.46, 17.151], [5.489, 5.259, 24.778], [4.05, 5.262, 23.25], [9.038, 5.147, 21.153], [-0.089, 3.51, 22.97], [6.472, 8.616, 20.896], [2.413, -0.393, 16.396], [1.387, 3.513, 24.357], [4.045, 8.763, 23.257], [5.484, 8.759, 24.785], [2.632, 0.02, 22.775], [7.717, 8.324, 13.823], [1.328, 1.736, 20.987], [6.554, 6.842, 18.91], [-0.119, 8.757, 19.139], [10.374, 6.177, 14.592], [2.871, 2.14, 15.864], [7.179, 1.59, 10.59], [0.318, 4.069, 13.223], [9.872, -0.154, 16.003], [6.619, 7.458, 16.223], [7.843, 6.966, 17.66], [5.372, 1.227, 17.4], [4.063, 6.916, 19.289], [8.052, 0.099, 16.928], [7.784, 2.467, 16.392], [3.631, 2.642, 13.543], [10.157, 5.096, 19.708], [8.996, 8.7, 20.982], [3.964, -0.021, 19.244], [2.529, 8.501, 17.083], [6.176, -0.162, 12.373], [8.204, 6.52, 14.541], [0.94, 1.216, 15.667], [5.221, 9.374, 14.916], [-0.109, 2.135, 17.42], [4.045, 8.686, 12.099], [2.181, 5.169, 14.826], [1.077, 5.877, 20.417], [8.738, 8.495, 17.464], [4.301, 6.928, 14.956], [7.04, 2.271, 14.793], [7.786, 9.974, 13.213], [4.644, 9.78, 13.241]]}, "run_times": ["melt and quench of 2 cells with the learned potential PET-MAD, 64 runs (177 atoms): 2,208 to 4,843 s each on 4 vCPUs (AMD EPYC, Intel Xeon).", "r²SCAN relaxation, 127 runs (177 atoms): 506 to 12,526 s each on 16 vCPUs (AMD EPYC, Intel Xeon).", "HSE06 single point, 4 runs (177 atoms): 598 to 713 s each on 16 vCPUs (AMD EPYC).", "r²SCAN relaxation, with no result as it passed its time limit: 21,604 s on 16 vCPUs (AMD EPYC)."]}